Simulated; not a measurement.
{"formula": "ScMg2Au", "space_group": "F-43m", "property": "optical response and colour of a metal", "method": {"name": "r²SCAN", "program": "dft", "known_error": "In our tests on 21 metals, its reflectance near 633 nm missed the measured one by 4 percentage points in the median, but by 19 to 28 in copper, TiN and AuAl₂, and in an earlier test by 38 in VN."}, "notes": ["The spectrum is that of independent particles, without local fields or spin–orbit coupling. The free electrons' damping isn't calculated, but taken as 0.1 eV. The transitions between bands are smeared by 0.1 eV, and their lifetimes, which would smooth peaks and dips, are left out.", "A reflectance is a flat surface's at normal incidence, and the colour is that of its mirror reflection in daylight. They and ε are means over polarisations. The film is free-standing and has that mean ε, and the sunlight is AM1.5G. The sphere is far smaller than the wavelength, and a value for a range is a mean over photon energy. The dip is the lowest clear local minimum from 390 to 750 nm, and its place is only rough.", "r²SCAN puts the filled d bands of Au too high, so any transitions from them begin too low, in a true metal by some tenths of an eV.", "The lowest plasmon is taken as the first energy at which ε₁ rises through zero with an ε₂ under 2, or under 5 if that zero is sharp. The strongest peak of energy loss can lie far higher. Over 8 eV ε₁ often grazes zero, so the plasmon can be many eV wide, and another zero could have counted. Its energy hasn't been tested against measurement."], "structure": {"cell": {"a": 6.742}, "sites": [["Sc", "4a", 0, 0, 0], ["Mg", "4b", 0.5, 0.5, 0.5], ["Mg", "4c", 0.25, 0.25, 0.25], ["Au", "4d", 0.75, 0.75, 0.75]], "relaxed_in": "r²SCAN", "starting_structure": "a calculated one from the Open Quantum Materials Database"}, "values": {"unscreened_plasma_energy_of_free_electrons_eV": 3.25, "lowest_plasmon_eV": 11.97, "interband_onset_eV": 0.53, "reflectance_percent": {"450 nm": 38, "550 nm": 42, "633 nm": 49, "650 nm": 50}, "permittivity_at_633_nm": {"ε1": -1.8, "ε2": 12}, "dip_in_reflectance": {"wavelength_nm": 470, "reflectance_percent": 35}, "interband_ε2": {"0.5 eV": 0.57, "0.75 eV": 26, "1 eV": 54, "1.25 eV": 43, "1.5 eV": 25, "2 eV": 12, "3 eV": 14, "5 eV": 8.7}, "plasmonic_quality_−ε1/ε2_at_633_nm": 0.15, "colour_CIELAB": {"L*": 71, "a*": 5, "b*": 5, "C*": 7}, "sunlight_absorbed_by_an_opaque_piece_percent": 46, "daylight_through_a_10_nm_film_percent": 38, "absorption_of_a_small_sphere_in_water_um2_per_um3": {"400 to 700 nm": 18, "700 to 1350 nm": 5.1}, "mean_interband_ε2_from_800_to_2500_nm": 33}, "ground_state": {"method": "r²SCAN", "program": "dft", "energy_above_hull_meV_per_atom": 52, "magnetic_order": "none"}, "notes_on_the_results": {"notes": ["The mean ε₁ first rises through zero at 0.49 eV, but with an ε₂ of 9.1 that is too damped to count as a plasmon. The lowest zero that is sharp, or has little loss, is the plasmon at 11.97 eV.", "Up to 8 eV, the mean ε₂ of the transitions between bands has local peaks of 53 at 1.0 eV, 14 at 3.0 eV and 5.9 at 6.5 eV. It first reaches 1 at 0.53 eV. A clear window, in which it stays under 1 just above the plasmon, is looked for only where the plasmon lies under 5 eV.", "Between 0.5 and 5 eV, a small sphere of it in water absorbs with its most prominent peak at 4.36 eV, where its cross-section for each volume is 53 μm² per μm³ and ε is −2.2 + 8.6i. The sphere's plasmon needs ε₁ near −3.5 and a small ε₂."]}, "run_times": {"this_property": ["r²SCAN single point with independent-particle optics (4 atoms, 9×9×9 k-mesh, 54 bands, k·p interpolation between the k-points): 13 s on 4 vCPUs (AMD EPYC)."]}}